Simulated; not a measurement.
{"formula": "Ca3LaZn8", "space_group": "R3m", "property": "electric field gradients and quadrupole couplings", "method": {"name": "r²SCAN", "program": "dft", "known_error": "In our tests on 74 crystals, 83 quadrupole couplings of various elements lay typically 10% from the measured ones, and within 25% four times in five, though small ones can be far off."}, "notes": ["The gradients are for atoms at rest. Vzz is the tensor's principal value of largest size. A coupling is the size of eQVzz/h, for the isotope's tabulated quadrupole moment Q (Stone, IAEA, INDC(NDS)-0833, 2021). A site's number counts its element's sites in the structure's order."], "caution": "Some of these results are doubtful; see the notes after them.", "structure": {"cell": {"a": 5.53, "c": 27.198}, "sites": [["Ca", "3a", 0, 0, 0], ["Ca", "3a", 0, 0, 0.1245], ["Ca", "3a", 0, 0, 0.4976], ["La", "3a", 0, 0, 0.6223], ["Zn", "3a", 0, 0, 0.3119], ["Zn", "3a", 0, 0, 0.8099], ["Zn", "9b", 0.1661, 0.8339, 0.3953], ["Zn", "9b", 0.1679, 0.8321, 0.8935]], "relaxed_in": "r²SCAN", "starting_structure": "a calculated one from the Alexandria database"}, "values": {"sites": {"Ca1": {"Vzz_1e21_V_per_m2": 0.13, "asymmetry": 0.0, "isotope": "43Ca", "quadrupole_coupling_size_MHz": 0.125, "highest_NQR_line_MHz": 0.027}, "Ca2": {"Vzz_1e21_V_per_m2": 0.21, "asymmetry": 0.0, "isotope": "43Ca", "quadrupole_coupling_size_MHz": 0.21, "highest_NQR_line_MHz": 0.045}, "Ca3": {"Vzz_1e21_V_per_m2": -0.18, "asymmetry": 0.0, "isotope": "43Ca", "quadrupole_coupling_size_MHz": 0.176, "highest_NQR_line_MHz": 0.038}, "La": {"Vzz_1e21_V_per_m2": -1.6, "asymmetry": 0.0, "Vzz_axis": "along c (towards a neighbouring Ca)", "isotope": "139La", "quadrupole_coupling_size_MHz": 7.97, "highest_NQR_line_MHz": 1.71}, "Zn1": {"Vzz_1e21_V_per_m2": 1.61, "asymmetry": 0.0, "isotope": "67Zn", "quadrupole_coupling_size_MHz": 4.75, "highest_NQR_line_MHz": 1.42}, "Zn2": {"Vzz_1e21_V_per_m2": 1.04, "asymmetry": 0.0, "isotope": "67Zn", "quadrupole_coupling_size_MHz": 3.07, "highest_NQR_line_MHz": 0.92}, "Zn3": {"Vzz_1e21_V_per_m2": -1.18, "asymmetry": 0.88, "isotope": "67Zn", "quadrupole_coupling_size_MHz": 3.48, "highest_NQR_line_MHz": 0.939}, "Zn4": {"Vzz_1e21_V_per_m2": 1.6, "asymmetry": 0.77, "isotope": "67Zn", "quadrupole_coupling_size_MHz": 4.73, "highest_NQR_line_MHz": 1.3}}}, "ground_state": {"method": "r²SCAN", "program": "dft", "energy_above_hull_meV_per_atom": 48, "magnetic_order": "none"}, "notes_on_the_results": {"notes": ["At Ca1, Ca2, Ca3, Zn1, Zn2, Zn3 and Zn4, a coarser mesh of k-points may change the gradient by up to a quarter, or by 0.04 × 10²¹ V/m² where it is small.", "Where the asymmetry is near 1, Vzz's sign and axis say little."]}, "run_times": {"this_property": ["r²SCAN single point with electric field gradients (12 atoms, 864 k-points): 23 s on 16 vCPUs (Intel Xeon).", "r²SCAN single point with electric field gradients (12 atoms, 392 k-points): 47 s on 4 vCPUs (Intel Xeon).", "Together these used 9.3 vCPU-minutes."]}}